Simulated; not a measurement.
{"material": "amorphous SiO₂/largely crystalline HfO₂ with an oxide layer of 75% Ti and 25% Sn", "family": "dipole layers between amorphous silica and largely crystalline hafnia", "design": {"dopant": "Sn", "codopant": "Ti", "share": 75}, "added_cations_1e14_per_cm2": {"Sn": 1.81, "Ti": 5.44}, "method": "Learned potentials made this structure. NEP89 quenched the two films, and PET-MAD relaxed them, and then, with every mass set to 25 u, melted the middle of the stack at 5000 K, held it at 3200 K for 4.5 ps, cooled it to 1400 K in 9 ps and then to 100 K, and relaxed it. r²SCAN at 500 eV (PAW, Γ point, dipole correction) then relaxed it for up to 12 steps, towards 0.12 eV/Å. Atoms tagged 0 stayed where the potentials put them, and those tagged 2 moved as one body. The undoped stacks' and crystalline oxides' values were calculated beforehand in the DFT code, with the same PAW files. A threshold shift is the vacuum step of a blank, which is the same stack with a layer of HfO₂, less this stack's.", "check_against_measurements": "This method missed its check: for six elements, differences between mean shifts were 0.32 V off, where 0.25 was allowed and predicting no change gives 0.44. That supports a large change's direction, and not its size. The other quantities are unchecked. No measured shift was compared for Sn. Measured with Ti alone, in other stacks: about +0.25 V for 1 nm of its oxide (Maeng et al., Applied Physics Letters 96, 082905, 2010).", "limits": "There is no silicon channel, gate metal or fixed charge, and the layer was put at the interface by hand. The potentials have no explicit long-range electrostatics. PET-MAD's energies favour large dipoles more than r²SCAN's do, so it probably exaggerates differences between layers. The slab's free faces can set its gap. The melt's height is fixed by an assumed volume for each oxide, which the added thickness mostly repeats.", "note": "This is one small glass. Its step scatters from glass to glass by 0.6 to 1.2 V, depending on the layer, so only the mean of many is a prediction. A state's shares are as the DFT code divides it among the atoms, and another division would give other shares.", "zero_of_the_shifts": "The blank only adds HfO₂ to HfO₂, which should shift nothing, yet its vacuum step lies 0.26 ± 0.05 V from that of the stack with no layer, for an unknown cause. So the zero of these shifts is unsure by about that much, and those from the blank were mostly more negative than the measured ones. This layer's mean shift is negative from the blank and positive from the stack with no layer, so the calculation doesn't show which way it moves a threshold.", "threshold_shift_of_all_cells_V": {"mean": -0.15, "standard_error": 0.065, "cells": 123, "mean_from_the_stack_with_no_layer": 0.126}, "r2SCAN": {"vacuum_step_hafnia_less_silica_eV": -1.369, "slab_gap_eV": 3.288, "highest_filled_state_shares": {"O": 0.95, "Si": 0.0, "Hf": 0.02, "Ti": 0.02, "Sn": 0.0}, "lowest_empty_state_shares": {"O": 0.2, "Si": 0.0, "Hf": 0.02, "Ti": 0.77, "Sn": 0.01}, "threshold_shift_V": 0.635, "largest_force_left_eV_per_angstrom": 0.062, "dopants": {"Sn": {"effective_coordination_number": 4.45, "oxygen_bond_angstrom": 1.975, "share_of_its_oxygens_on_Si": 0.44, "share_of_its_oxygens_on_Hf": 0.33}, "Ti": {"effective_coordination_number": 4.36, "oxygen_bond_angstrom": 1.873, "share_of_its_oxygens_on_Si": 0.1, "share_of_its_oxygens_on_Hf": 0.67}}, "Si_O_Si_bridges": 44, "oxygens_on_one_Si": 8, "O_O_bonds": 0}, "structure_from_the_learned_potentials": {"cell_angstrom": [10.5, 10.5, 29.0], "elements": "O O Si O O O O O O O Si O O O Si Si O O Si Si O O Si Si O O Si O Si Si O Si Si Si Si Si O Si Si O Si O Si O O O O O Si O O O O O O Si O O O O O O O Si O O Si O O O O O O Hf Hf Hf O O O Hf O O O O O Hf O O O Hf Hf Hf O O O Hf O O O O O Hf O O O O O O O Hf O O O O Hf O Hf O O Hf Hf O O O Hf O O O O O Hf O Hf Hf Hf Hf O Hf O O O Hf O Hf O Ti Sn Sn O O O Ti O O O O O O O Ti Ti O O O Ti O O Ti", "tags": "101000101101001011110110100000111000111111111010111100001000001000010111221122212111221111121222212112122121221211111212211122222221111211122221111111111111111111111111", "positions_angstrom": [[8.733, 8.833, 10.065], [10.096, 2.97, 6.115], [1.192, 9.588, 11.329], [10.276, 7.886, 8.238], [8.275, 9.634, 7.595], [0.673, 5.413, 7.357], [8.411, 4.934, 10.384], [6.567, 9.819, 5.45], [1.103, 6.241, 9.76], [0.972, 0.369, 12.247], [7.968, 6.648, 6.464], [7.287, 4.374, 13.323], [10.433, 0.871, 7.66], [6.603, 4.826, 8.456], [6.369, 7.494, 12.177], [10.237, 1.318, 6.105], [3.935, 1.364, 13.909], [7.288, 6.196, 15.839], [7.365, 1.392, 11.102], [2.095, 5.59, 10.851], [8.426, 7.992, 5.608], [3.658, 2.014, 11.263], [6.104, 3.667, 12.469], [3.906, 7.888, 8.014], [3.398, 6.544, 11.005], [9.047, 0.356, 5.481], [1.273, 0.52, 8.491], [5.052, 3.951, 6.635], [8.095, 9.594, 5.982], [8.754, 8.41, 8.547], [5.934, 4.225, 10.952], [3.807, 8.109, 10.981], [3.166, 2.652, 9.844], [2.573, 0.771, 5.951], [4.541, 2.48, 7.085], [5.128, 10.182, 6.115], [2.726, 9.152, 11.502], [0.534, 7.023, 13.042], [7.927, 9.634, 11.175], [7.545, 8.587, 12.288], [6.849, 5.217, 10.057], [5.003, 8.314, 12.018], [3.523, 2.492, 12.842], [2.641, 4.16, 10.263], [1.258, 5.762, 12.248], [2.347, 10.496, 7.386], [6.691, 0.021, 10.51], [4.578, 6.407, 7.865], [9.122, 3.524, 10.027], [10.259, 3.161, 11.085], [6.567, 6.662, 10.778], [7.953, 2.38, 9.998], [7.896, 7.128, 8.033], [5.435, 1.147, 6.797], [3.135, 2.264, 6.289], [9.962, 4.317, 7.077], [8.62, 0.501, 11.801], [4.354, 2.448, 8.692], [2.32, 7.533, 7.775], [6.473, 6.124, 6.107], [8.878, 5.3, 6.354], [1.109, 0.936, 5.27], [4.184, 8.503, 9.466], [0.96, 6.769, 8.251], [9.624, 3.639, 8.524], [4.681, 8.892, 7.0], [5.628, 5.337, 7.258], [1.885, 1.846, 9.23], [3.78, 10.468, 5.191], [0.401, 8.314, 12.012], [1.393, 7.264, 14.456], [0.958, 9.968, 9.728], [5.749, 5.644, 21.798], [7.004, 2.142, 23.38], [5.83, 7.773, 15.491], [5.845, 2.061, 19.54], [8.472, 5.646, 21.985], [5.75, 2.143, 21.797], [5.712, 0.393, 23.754], [3.334, 7.379, 18.53], [5.71, 7.399, 23.754], [4.602, 9.045, 18.339], [1.764, 6.044, 17.937], [4.617, 3.702, 13.104], [0.457, 3.895, 23.746], [9.588, 7.394, 22.273], [9.482, 6.592, 13.4], [9.839, 7.402, 20.124], [7.282, 5.142, 18.106], [3.339, 0.268, 18.308], [8.755, 0.704, 18.482], [7.006, 9.141, 23.38], [4.936, 1.46, 17.629], [3.224, 2.145, 21.994], [5.752, 9.14, 21.796], [9.587, 3.894, 22.272], [0.458, 0.394, 23.747], [1.602, 4.125, 16.468], [8.474, 9.144, 21.986], [4.594, 3.706, 19.846], [7.123, 3.834, 20.163], [4.336, 7.397, 22.284], [7.453, 2.332, 18.252], [8.153, 7.393, 23.803], [2.899, 3.895, 23.806], [4.642, 7.274, 20.176], [5.711, 3.897, 23.755], [0.541, 9.628, 15.5], [8.151, 3.894, 23.798], [1.749, 9.143, 23.379], [9.774, 4.048, 20.229], [0.457, 7.394, 23.747], [9.705, 9.396, 18.134], [9.89, 0.436, 20.182], [5.901, 5.475, 19.625], [1.783, 4.099, 19.74], [0.918, 2.133, 19.72], [0.5, 5.638, 21.79], [5.536, 9.57, 14.93], [1.75, 5.642, 23.378], [7.006, 5.644, 23.379], [9.774, 5.236, 18.047], [4.552, 0.495, 20.106], [7.094, 0.148, 19.529], [9.587, 0.395, 22.274], [3.222, 9.147, 21.994], [2.898, 0.395, 23.809], [3.222, 5.646, 21.992], [0.497, 2.142, 21.792], [8.153, 0.393, 23.801], [4.338, 0.395, 22.285], [8.467, 9.576, 14.621], [4.95, 0.84, 15.492], [0.587, 9.071, 19.616], [6.038, 8.954, 19.709], [4.338, 3.897, 22.282], [7.164, 8.366, 16.963], [2.868, 4.155, 18.089], [3.873, 7.536, 16.154], [0.499, 9.14, 21.792], [8.47, 2.144, 21.985], [1.751, 2.144, 23.378], [2.896, 7.395, 23.807], [0.527, 5.8, 19.697], [9.666, 7.278, 16.559], [0.313, 5.369, 16.464], [2.245, 8.702, 15.754], [0.34, 2.143, 12.641], [6.551, 2.105, 12.274], [9.954, 2.365, 18.41], [8.907, 0.594, 16.481], [8.238, 5.597, 14.306], [2.017, 3.016, 13.11], [1.822, 0.242, 19.722], [9.567, 4.774, 15.297], [2.451, 2.166, 18.283], [1.999, 8.884, 17.872], [6.733, 1.642, 15.097], [7.078, 7.285, 19.295], [8.458, 3.817, 18.846], [8.32, 0.91, 14.765], [1.906, 7.447, 19.99], [3.217, 10.433, 16.232], [4.386, 5.605, 18.163], [9.453, 9.186, 16.13], [6.363, 6.843, 13.664], [9.497, 2.068, 14.009], [8.056, 6.822, 17.486]]}, "structure_after_r2SCAN": {"cell_angstrom": [10.5, 10.5, 29.0], "elements": "O O Si O O O O O O O Si O O O Si Si O O Si Si O O Si Si O O Si O Si Si O Si Si Si Si Si O Si Si O Si O Si O O O O O Si O O O O O O Si O O O O O O O Si O O Si O O O O O O Hf Hf Hf O O O Hf O O O O O Hf O O O Hf Hf Hf O O O Hf O O O O O Hf O O O O O O O Hf O O O O Hf O Hf O O Hf Hf O O O Hf O O O O O Hf O Hf Hf Hf Hf O Hf O O O Hf O Hf O Ti Sn Sn O O O Ti O O O O O O O Ti Ti O O O Ti O O Ti", "tags": "101000101101001011110110100000111000111111111010111100001000001000010111221122212111221111121222212112122121221211111212211122222221111211122221111111111111111111111111", "positions_angstrom": [[8.785, 8.854, 10.067], [10.096, 2.97, 6.115], [1.135, 9.519, 11.265], [10.276, 7.886, 8.238], [8.275, 9.634, 7.595], [0.673, 5.413, 7.357], [8.346, 4.849, 10.412], [6.567, 9.819, 5.45], [1.071, 6.203, 9.733], [0.715, 0.264, 12.153], [7.968, 6.648, 6.464], [7.326, 4.081, 13.153], [10.433, 0.871, 7.66], [6.603, 4.826, 8.456], [6.267, 7.372, 12.065], [10.237, 1.318, 6.105], [3.934, 1.179, 13.793], [7.304, 5.805, 15.564], [7.249, 1.296, 11.021], [2.082, 5.529, 10.78], [8.426, 7.992, 5.608], [3.589, 1.96, 11.227], [6.012, 3.565, 12.374], [3.906, 7.888, 8.014], [3.307, 6.562, 10.997], [9.047, 0.356, 5.481], [1.273, 0.52, 8.491], [5.052, 3.951, 6.635], [8.095, 9.594, 5.982], [8.754, 8.41, 8.547], [5.82, 4.247, 10.918], [3.735, 8.121, 10.97], [3.155, 2.626, 9.814], [2.573, 0.771, 5.951], [4.541, 2.48, 7.085], [5.128, 10.182, 6.115], [2.694, 9.2, 11.513], [0.464, 6.837, 12.842], [7.834, 9.54, 11.139], [7.441, 8.448, 12.186], [6.805, 5.179, 10.036], [4.935, 8.26, 12.005], [3.51, 2.376, 12.819], [2.683, 4.148, 10.185], [1.192, 5.543, 12.134], [2.347, 10.496, 7.386], [6.684, -0.08, 10.347], [4.578, 6.407, 7.865], [9.108, 3.47, 10.027], [10.243, 3.115, 11.1], [6.478, 6.659, 10.613], [7.992, 2.271, 10.004], [7.896, 7.128, 8.033], [5.435, 1.147, 6.797], [3.135, 2.264, 6.289], [9.962, 4.317, 7.077], [8.362, 0.398, 11.949], [4.354, 2.448, 8.692], [2.32, 7.533, 7.775], [6.473, 6.124, 6.107], [8.878, 5.3, 6.354], [1.109, 0.936, 5.27], [4.146, 8.516, 9.466], [0.96, 6.769, 8.251], [9.624, 3.639, 8.524], [4.681, 8.892, 7.0], [5.628, 5.337, 7.258], [1.858, 1.853, 9.212], [3.78, 10.468, 5.191], [0.428, 8.156, 11.858], [1.336, 6.992, 14.24], [0.973, 9.922, 9.671], [5.737, 5.077, 21.403], [6.991, 1.575, 22.984], [5.772, 7.324, 15.302], [5.878, 1.529, 19.18], [8.46, 5.079, 21.589], [5.737, 1.576, 21.402], [5.699, -0.174, 23.359], [3.348, 6.836, 18.146], [5.698, 6.832, 23.358], [4.594, 8.515, 17.978], [1.818, 5.477, 17.541], [4.572, 3.608, 13.112], [0.445, 3.328, 23.351], [9.576, 6.827, 21.877], [9.406, 6.445, 13.144], [9.84, 6.827, 19.702], [7.368, 4.662, 17.769], [3.342, -0.248, 18.0], [8.738, 0.156, 18.112], [6.994, 8.574, 22.984], [4.95, 1.012, 17.291], [3.212, 1.578, 21.598], [5.74, 8.572, 21.401], [9.574, 3.327, 21.876], [0.445, -0.173, 23.351], [1.682, 3.499, 16.128], [8.461, 8.576, 21.59], [4.573, 3.166, 19.455], [7.117, 3.279, 19.772], [4.324, 6.83, 21.889], [7.46, 1.809, 17.863], [8.141, 6.825, 23.407], [2.886, 3.327, 23.411], [4.645, 6.728, 19.782], [5.698, 3.33, 23.359], [0.617, 9.382, 15.282], [8.139, 3.327, 23.403], [1.736, 8.576, 22.984], [9.781, 3.463, 19.832], [0.444, 6.827, 23.351], [9.711, 8.877, 17.792], [9.889, -0.105, 19.806], [5.939, 4.946, 19.257], [1.796, 3.549, 19.374], [0.898, 1.584, 19.337], [0.488, 5.071, 21.395], [5.593, 9.123, 14.742], [1.738, 5.075, 22.983], [6.993, 5.077, 22.984], [9.88, 4.606, 17.636], [4.555, -0.043, 19.729], [7.08, -0.368, 19.173], [9.575, -0.172, 21.878], [3.209, 8.58, 21.598], [2.885, -0.172, 23.413], [3.21, 5.079, 21.597], [0.484, 1.575, 21.396], [8.141, -0.174, 23.406], [4.326, -0.172, 21.89], [8.658, 9.081, 14.227], [5.014, 0.433, 15.237], [0.59, 8.53, 19.243], [6.056, 8.404, 19.309], [4.326, 3.33, 21.887], [7.042, 7.885, 16.85], [2.958, 3.573, 17.786], [3.812, 7.057, 15.852], [0.486, 8.572, 21.396], [8.458, 1.576, 21.59], [1.738, 1.577, 22.983], [2.884, 6.827, 23.412], [0.55, 5.243, 19.306], [9.627, 6.834, 16.27], [0.474, 4.778, 16.131], [2.255, 8.327, 15.462], [0.332, 2.089, 12.652], [6.263, 1.995, 12.03], [9.964, 1.787, 17.992], [8.744, 0.009, 16.131], [8.33, 5.299, 14.083], [2.014, 2.904, 13.131], [1.824, -0.301, 19.387], [9.747, 4.423, 14.818], [2.451, 1.614, 17.943], [2.004, 8.381, 17.545], [6.775, 1.147, 14.641], [7.12, 6.723, 19.087], [8.486, 3.266, 18.443], [8.367, 0.428, 14.345], [1.902, 6.875, 19.599], [3.278, 9.98, 15.918], [4.447, 5.077, 17.778], [9.548, 8.741, 15.763], [6.263, 6.536, 13.434], [9.547, 1.775, 14.034], [8.084, 6.399, 17.226]]}, "run_times": ["melt and quench of 2 cells with the learned potential PET-MAD, 64 runs (168 atoms): 2,200 to 5,316 s each on 4 vCPUs (AMD EPYC, Intel Xeon).", "r²SCAN relaxation, 128 runs (168 atoms): 105 to 1,274 s each on 16 vCPUs (AMD EPYC, Intel Xeon).", "HSE06 single point, 4 runs (168 atoms): 670 to 1,073 s each on 16 vCPUs (AMD EPYC, Intel Xeon)."]}